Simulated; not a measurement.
{"formula": "Sc6TeSe2S3", "space_group": "C2/m", "property": "relaxed structure and formation energy", "method": {"name": "r²SCAN", "program": "dft", "known_error": "On compounds other than oxides and halides in our tests, it missed measured formation enthalpies by 0.06 eV per atom and volumes by 1.6% on average. Its competing phases and elements may have used any of our builds. Put on one zero, their energies agreed within 0.13 meV per atom in nine of ten, but about one magnetic run in fifty ended in another state."}, "notes": ["A learned potential took the relaxation's first steps, and DFT finished it. No distortion of lower symmetry was looked for, except any that an order of spins or orbitals brings, so the crystal may be unstable against one.", "The values with spin–orbit coupling rest on a further run, with no atom moved. All the others leave it out.", "The hull is built from a list of measured and predicted phases of these elements, in the same method. Most of those were relaxed by a learned potential and then loosely by DFT, which in a few left the potential's cell as it was.", "In our tests the cohesive energies of 22 transition metals missed by 0.4 eV per atom on average, and a compound carries its elements' errors in proportion.", "The states at the Fermi level are averaged over about 0.1 eV.", "A label such as Sc1 counts that element's sites, in the structure's order.", "Our list of phases has no other structure of this formula, so none was compared."], "values": {"formation_energy_eV_per_atom": -1.871, "energy_above_hull_meV_per_atom": 60, "cohesive_energy_eV_per_atom": 5.23, "band_gap_eV": 0.0, "states_at_fermi_level_per_eV_per_atom": 0.47, "unenhanced_sommerfeld_coefficient_mJ_per_K2_per_mol_of_atoms": 1.1, "density_g_per_cm3": 4.55, "volume_Å3_per_atom": 19.81, "magnetic_order": "none", "formation_energy_with_spin_orbit_eV_per_atom": -1.869, "band_gap_with_spin_orbit_eV": 0.0, "states_at_fermi_level_with_spin_orbit_per_eV_per_atom": 0.47, "dimensions_of_bonding": 3, "is_polar": false, "nearest_neighbours_Å": {"Sc–S": 2.52, "Sc–Se": 2.8, "Sc–Te": 2.91}, "neighbours": {"Sc1": "3 S at 2.60 Å, 3 Se (1 at 2.80 and 2 at 2.82 Å) and 3 Sc (2 at 3.50 and 1 at 3.55 Å) [ScS₃Se₃ octahedron, angles 85 to 94°]", "Sc2": "3 S (1 at 2.54 and 2 at 2.61 Å), 2 Se at 2.84 Å, 1 Te at 2.91 Å and 3 Sc (2 at 3.39 and 1 at 3.55 Å) [ScS₃Se₂Te octahedron, angles 83 to 98°]", "Sc3": "3 S (2 at 2.52 and 1 at 2.58 Å), 1 Se at 2.84 Å, 2 Te at 2.91 Å and 3 Sc (1 at 3.31 and 2 at 3.50 Å) [ScS₃SeTe₂ octahedron, angles 81 to 98°]", "Te": "6 Sc at 2.91 Å", "Se": "6 Sc (1 at 2.80, 2 at 2.82 and 3 at 2.84 Å)", "S1": "6 Sc (4 at 2.52 and 2 at 2.60 Å)", "S2": "6 Sc at 2.54 to 2.61 Å"}, "lowest_mixture_of_other_formulas": [{"formula": "Sc2SeS", "space_group": "P6_3/mmc", "share_of_atoms": 0.667, "formation_energy_eV_per_atom": -2.017, "structure_is_by_analogy": true}, {"formula": "Sc2TeS", "space_group": "P6_3/mmc", "share_of_atoms": 0.333, "formation_energy_eV_per_atom": -1.759, "structure_is_by_analogy": true}], "energy_above_that_mixture_meV_per_atom": 60}, "structure": {"cell": {"a": 16.727, "b": 3.801, "c": 7.711, "beta": 104.11}, "sites": [["Sc", "4i", 0.1603, 0, 0.5981], ["Sc", "4i", 0.179, 0, 0.0668], ["Sc", "4i", 0.4934, 0, 0.2825], ["Te", "2a", 0, 0, 0], ["Se", "4i", 0.3324, 0, 0.667], ["S", "2c", 0, 0, 0.5], ["S", "4i", 0.3351, 0, 0.1704]], "relaxed_in": "r²SCAN", "before_relaxation": {"source": "a calculated one from the Alexandria database", "space_group": "C2/m", "cell": {"a": 16.773, "b": 3.805, "c": 7.733, "beta": 104.14}, "sites": [["Sc", "4i", 0.1605, 0, 0.5988], ["Sc", "4i", 0.1793, 0, 0.0665], ["Sc", "4i", 0.4931, 0, 0.2821], ["Te", "2a", 0, 0, 0], ["Se", "4i", 0.3327, 0, 0.6674], ["S", "2c", 0, 0, 0.5], ["S", "4i", 0.3352, 0, 0.17]]}}, "notes_on_the_results": {"notes": ["Through its 3 Se and 3 S, Sc1 shares edges with 12 Sc, and corners with 6 Sc (Sc–S/Se–Sc 177 to 180°). Through its 1 Te, 2 Se and 3 S, Sc2 shares edges with 12 Sc, and corners with 6 Sc (Sc–S/Se/Te–Sc 177 to 180°). Through its 2 Te, 1 Se and 3 S, Sc3 shares edges with 12 Sc, and corners with 6 Sc (Sc–S/Se/Te–Sc 177 to 180°).", "The formation energy is relative to hcp Sc (ferromagnetic in r²SCAN, unlike the real metal; the moments lower that metal by about 40 meV per Sc atom), trigonal Te, trigonal Se and orthorhombic S₈.", "No lower state came from starting with parallel or opposed spins."]}, "run_times": {"relaxation_and_ground_state": ["The learned potential PET-MAD, first guess at the structure, which DFT may not use (12 atoms): 9 s on 4 vCPUs (AMD EPYC).", "r²SCAN single point, 2 runs (12 atoms): 11 s (135 k-points, light settings) and 20 s (36 k-points, spin-polarised) on 4 vCPUs (AMD EPYC).", "r²SCAN single point, 9 runs (12 atoms): from 7 s (135 k-points, spin-polarised, light settings) to 13 s (450 k-points) on 16 vCPUs, summing to 92 s.", "r²SCAN relaxation (12 atoms, 160 k-points, 5 steps): 18 s on 16 vCPUs (AMD EPYC).", "r²SCAN single point with band energies (12 atoms, 200 k-points, bands at 282 k-points): 16 s on 16 vCPUs (AMD EPYC).", "r²SCAN single point with density of states (12 atoms, 96 k-points, 768-point k-mesh for the density of states): 16 s on 16 vCPUs (AMD EPYC).", "r²SCAN+SOC single point with density of states (12 atoms, 96 k-points, 768-point k-mesh for the density of states): 57 s on 16 vCPUs (AMD EPYC).", "Together these used 56 vCPU-minutes."]}}